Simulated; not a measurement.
{"formula": "RbY(SO4)2", "space_group": "P-3", "property": "band gap", "method": {"name": "HSE06, without phonons or spin–orbit coupling, but for the values that name the coupling", "program": "dft"}, "notes": ["Coordinates of k are in the reciprocal axes of the conventional cell."], "caution": "The crystal's structure or ground state is in some doubt; see the notes after the results.", "values": {"band_gap_eV": 7.63, "gap_type": "direct", "valence_top_at": "Γ", "conduction_bottom_at": "Γ", "least_direct_gap_eV": 7.63, "band_gap_with_spin_orbit_eV": 7.62}, "structure": {"cell": {"a": 5.239, "c": 8.319}, "sites": [["Rb", "1a", 0, 0, 0], ["Y", "1b", 0, 0, 0.5], ["S", "2d", "1/3", "2/3", 0.2708], ["O", "2d", "1/3", "2/3", 0.0969], ["O", "6g", 0.1035, 0.376, 0.3345]], "relaxed_in": "r²SCAN", "starting_structure": "a calculated one from the Alexandria database"}, "ground_state": {"method": "r²SCAN", "program": "dft", "energy_above_hull_meV_per_atom": 21, "band_gap_eV": 6.48, "magnetic_order": "none"}, "notes_on_the_results": {"notes": ["The valence bands are as high at a point near k = (0.13, −0.06, 0.23), to within 0.01 eV.", "The gap with spin–orbit coupling is HSE06's, less the 0.01 eV that the coupling takes from the gap in r²SCAN on this structure.", "The remaining notes are on the crystal's structure and ground state.", "The crystal lies 21 meV per atom above another structure of this formula, one built by analogy with a form of RbEuS₂O₈, in space group C2/c."], "on_the_method": {"known_error": "In our tests on 19 crystals other than halides to which it gave over 6 eV, HSE06 missed the measured gap, mostly an edge of absorption, by 0.65 eV on average, and was usually too narrow."}}, "run_times": {"this_property": ["HSE06 single point with band energies (12 atoms, 24 k-points, bands at 2 k-points): 12 s on 16 vCPUs (Intel Xeon).", "r²SCAN+SOC single point with band energies (12 atoms, 48 k-points, with a search for the band edges over many further k-points): 14 s on 16 vCPUs (Intel Xeon).", "Together these used 6.9 vCPU-minutes.", "Of these, the runs added for a study of the band edges with spin–orbit coupling (methods run: r²SCAN+SOC) used 3.7 vCPU-minutes.", "A calculation may also rest on runs that weren't added for it."]}}